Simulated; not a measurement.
{"property": "binding of a point defect to a dislocation", "host": "AlAs", "host_structure": "zinc-blende", "dislocation": "90° Shockley partial", "burgers_vector": "1/6⟨112⟩, 2.32 Å long", "line": "⟨110⟩", "glide_plane": "{111}", "core": "Al core", "form": "glide set, with the double-period reconstruction", "defect": "Si in place of Al", "series": ["Substitutes for Al, and its vacancy, at the 90° Shockley partial (Al core; double period) in AlAs, by defect", "Si in place of Al at the dislocations of AlAs, by dislocation"], "definition": "The defect's energy in the perfect crystal less that at its best place found at the core, each over the same cell without it, so that a positive value means attraction. The defect is defined by the atoms added and removed, and may take any shape. The main value has the Fermi level at the middle of each method's own gap, and on each side the charge that HSE06 makes stable there, among those found. The cores' own bands keep their filling.", "cell": "A periodic cell of 576 atoms, 16.1 Å long along the line, has two straight dislocations of opposite sign, joined by a ribbon of intrinsic stacking fault. Each lies 20 Å from the nearest other, and the cell was strained to cancel its mean stress, except along the line. The two cores are chemically unlike, and can carry opposite charges, which shifts each one's electrostatic potential. One dislocation takes the defect.", "method": "Plane-wave PAW DFT in our DFT code, at 0 K, with no vibrations or spin–orbit coupling. Every run has a cutoff of 330 eV (the middle of its fade, and below the program's default for many elements), with our DFT code's larger frozen core for As, and Gaussian smearing of 0.01 eV. r²SCAN relaxed the structures, at its own lattice. The values in HSE06 and a dielectric-dependent r²SCAN hybrid (12.1% exact exchange, which is 1/ε∞ in r²SCAN) are single points on those. Each supercell's energy follows our DFT code's search for lower electronic states, magnetic ones included. The reference is a perfect supercell of 576 atoms with the same length along the line. Forces are under 0.02 eV/Å, at the k-point (¼, ¼, ¼). Charged cells have Kumagai and Oba's correction, with r²SCAN's static permittivity (a mean of 10.3), and the two cells are aligned by the potential at the atoms farthest from the cores. A charge counts only where our own test finds its carriers bound to the defect, and not spread through the cell or along a core. A carrier that only a hybrid's own relaxation would trap is missed.", "search": "At the core the learned potential PET-MAD made 64 relaxations, from unlike sites and from random leaps. At each charge of the main search another learned potential relaxed 44 starts. DFT relaxed 23 structures: the lowest of those and some sites picked for their strain or bonding, and at other charges its own lowest and some with a bond opened. The perfect crystal was searched likewise, with 10 in DFT.", "known_errors": "This kind of calculation missed its small check against measurements. In Si, r²SCAN binds neutral O 44% and neutral B 90% more strongly than measured, and neutral Au 53% more weakly, though measurements average over sites. A weaker check of sites, mostly against images of nitride alloys, passed with 9 of 10: in eight cases in GaN, AlN and diamond (four from one experiment) r²SCAN puts the solute on the observed side of the core, as its size alone would, and in GaN it picks the dislocation that gathers more Al, but not the one that gathers more Mg. Binding energies in other hosts, and the charge levels, are unchecked. In 15 repeats, a cell with 1.8 times the atoms changed r²SCAN's binding by 0.025 eV (3%) on average, and by up to 0.08 eV (20%) for a charged dopant in GaAs. In 5, a longer line changed it by 0.016 eV (1%) on average. In 29 random cases, two searches from different seeds, one twice as wide and neither with exchanges of atoms, gave main values within 0.05 eV in 25. For a vacancy and an interstitial in SiC they differed by 0.6 and 0.7 eV (19 and 66%). In 6 cases the energy at some charge differed by over 0.1 eV, so the other charges and the levels are less sure. On 67 bindings in 14 semiconductors, r²SCAN in VASP differed by 0.024 eV (2%) on average, and at most by 0.18 eV (43%), for Cu in InP. That leaves out five in which VASP ended in another spin state, and those in which it gave no value. In 58 tests of r²SCAN, PBEsol and RPBE on small cells, these settings gave forces within 0.5% of those at 600 eV with the default cores.", "doubts": ["A charged defect's binding here includes the electrostatic potential of a charged line, which depends on the distance to the other core, and in a real crystal on its screening."], "charge": {"at_the_core": 1, "in_the_perfect_crystal": 1}, "binding_energy_eV": {"r²SCAN": 1.2, "HSE06": 1.16, "dielectric-dependent r²SCAN hybrid": 1.23}, "agreement": "All find attraction. They span 0.07 eV, or 6% of their mean size.", "by_charge": {"+3": {"r²SCAN at the core": "3 As + 1 Al at 2.37–2.54 Å, 0.0 μB, but not stable while the clean core is neutral, so the core itself may hold these carriers", "r²SCAN in the perfect crystal": "not calculated"}, "+2": {"r²SCAN at the core": "3 As + 1 Al at 2.38–2.54 Å, 1.0 μB, but not stable while the clean core is neutral, so the core itself may hold these carriers", "r²SCAN in the perfect crystal": "not calculated"}, "+1": {"r²SCAN at the core": "3 As + 1 Al at 2.38–2.54 Å, 0.0 μB", "r²SCAN in the perfect crystal": "4 As at 2.39–2.40 Å, 0.0 μB", "binding_eV": {"r²SCAN": 1.2, "HSE06": 1.16}}, "0": {"r²SCAN at the core": "changes the other dislocation's bonds, probably by passing carriers to it", "r²SCAN in the perfect crystal": "leaves electrons in a band"}, "−1": {"r²SCAN at the core": "changes the other dislocation's bonds, probably by passing carriers to it", "r²SCAN in the perfect crystal": "3 As + 3 Al at 2.40–2.96 Å, 0.0 μB, and metastable, as freeing carriers to a band gains 0.19 eV"}, "−3": {"r²SCAN at the core": "not calculated", "r²SCAN in the perfect crystal": "leaves electrons in a band"}}, "charge_levels": {"about": "Transitions between the charges that count, in eV above the perfect crystal's valence edge, so with no shallow, hydrogen-like ones. HSE06 has only the charges that r²SCAN makes stable, or nearly so, in or near its gap, at the core or in the crystal. The core's are given only within the window in which the clean core stays neutral, as judged by the clean array's bands and by opening a bond to trap two carriers. Here it's narrowed by a deeper trap, which separate runs found by relaxing a guest's charged form without the guest.", "r²SCAN": {"crystal's_gap": 1.81, "in_the_perfect_crystal": "none found", "window": [0.81, 1.29], "at_the_core": "none found", "binding_eV_with_the_Fermi_level_at_the_window's_ends": [1.2, 1.2]}, "HSE06": {"crystal's_gap": 2.09, "in_the_perfect_crystal": "none found", "window": [0.97, 1.68], "at_the_core": "none found", "binding_eV_with_the_Fermi_level_at_the_window's_ends": [1.16, 1.16]}}, "by_place": {"about": "r²SCAN's binding at each unlike place that it relaxed, with the charge +1 there and in the perfect crystal.", "columns": ["x from the core's middle (Å)", "y", "the clean site's volume (% over the crystal's)", "nearest atoms", "binding (eV)"], "rows": [[-0.8, 0.7, 1.8, "3 As + 1 Al at 2.38–2.54 Å", 1.2], [2.8, 0.7, 6.2, "3 As + 1 Al at 2.38–2.56 Å", 1.18], [-3.1, 0.7, 5.0, "3 As + 1 Al at 2.39–2.56 Å", 1.16], [-1.3, 3.8, -5.0, "4 As at 2.36–2.40 Å", 0.56], [-0.3, -2.8, 6.4, "4 As at 2.40–2.48 Å", 0.04], [9.2, -9.4, 0.0, "4 As at 2.39–2.40 Å", 0.02, "between the dislocations"]]}, "structures_in_r²SCAN": {"about": "Of the main states. Atoms are given in Å from the guest, with z along the line, and at the core y normal to {111}. The crystal's nearest neighbours are 2.46 Å apart. A Löwdin charge depends on its basis, and suits only a comparison of the two places.", "clean_core": {"period_ang": 8.03, "in_8.03_ang_of_line": {"rings_of_3_4_5_or_7_atoms": {"5": 4, "7": 8}, "atoms_without_their_four_usual_neighbours": {"Al bonded to 1 Al and 3 As": 4}}, "shortest_and_longest_bonds_ang": {"Al–As": [2.4, 2.6], "Al–Al": [2.57, 2.58]}, "least_and_greatest_bond_angle_deg": [92, 136]}, "at_the_core": {"ang_from_the_core's_middle": 1.1, "side": "the extra half-plane's (compressed)", "clean_site's_Voronoi_volume_percent_over_the_crystal's": 1.8, "clean_site's_neighbours": {"Al": 1, "As": 3}, "electron's_potential_energy_at_the_clean_site_over_the_far_atoms'_eV": 1.01, "nearest_atoms": "3 As + 1 Al at 2.38–2.54 Å", "ang_off_its_site": 0.06, "host_atoms_that_moved_over_0.3_bonds": 0, "Lowdin_charge_e": 0.22, "moment_added_to_the_cell_muB": 0.0, "charge_correction_eV": 0.07, "atoms": ["Si 0.00 0.00 0.00", "As 1.40 -0.99 -1.64", "As 0.63 2.26 0.51", "As -0.12 -1.03 2.21", "Al -2.30 0.00 -1.08", "Al -0.46 3.17 -1.49", "Al -2.42 -0.22 2.67", "As -3.57 -1.07 0.70", "Al 0.84 -3.41 -1.45", "As -2.75 2.38 -1.39", "Al 3.76 -0.23 -1.33", "Al -0.46 3.10 2.56", "Al 1.34 -0.03 3.96", "Al 1.30 -0.01 -4.03", "As 0.64 2.31 -3.49", "Al 2.96 3.05 0.59", "Al 0.53 -3.45 2.51", "As -2.72 2.24 2.62"]}, "in_the_perfect_crystal": {"nearest_atoms": "4 As at 2.39–2.40 Å", "ang_off_its_site": 0.0, "host_atoms_that_moved_over_0.3_bonds": 0, "Lowdin_charge_e": 0.41, "moment_added_to_the_cell_muB": 0.0, "charge_correction_eV": 0.07, "atoms": ["Si 0.00 0.00 0.00", "As -2.26 -0.80 0.00", "As 0.00 2.39 0.00", "As 1.13 -0.80 1.96", "As 1.13 -0.80 -1.96", "Al -1.17 3.26 -2.03", "Al -3.47 0.02 -2.03", "Al -3.47 0.02 2.03", "Al 3.49 0.02 1.99", "Al -1.17 3.26 2.03", "Al 3.49 0.02 -1.99", "Al 1.15 -3.30 1.99", "Al 1.15 -3.30 -1.99", "Al -2.29 -3.30 0.00", "Al 2.35 3.26 0.00", "Al -0.03 0.02 -4.02", "Al -0.03 0.02 4.02"]}}, "run_times": ["r²SCAN relaxation of the host alone in the dipole's cell, with a search for lower electronic states, in our DFT code (576 atoms): 30 s on one H100.", "a search of a defect's sites and shapes, with the learned potential PET-MAD, 2 runs (576 atoms): 170 to 255 s each on 16 vCPUs (AMD EPYC, Intel Xeon).", "r²SCAN relaxation of the defect in the dipole's cell, with a search for lower electronic states, in our DFT code, 23 runs (576 atoms): 27 to 76 s each on one H100.", "relaxations with a learned potential, and not DFT, 9 runs (576 atoms): 4 to 11 s each on one shared H100.", "r²SCAN relaxation of the host after the guest has left, in the dipole's cell, with a search for lower electronic states, in our DFT code (576 atoms): 40 s on one H100.", "HSE06 single point of the defect in the dipole's cell, with a search for lower electronic states, in our DFT code, 3 runs (576 atoms): 49 to 51 s each on one H100.", "HSE06 single point of the host alone in the dipole's cell, with a search for lower electronic states, in our DFT code (576 atoms): 49 s on one H100.", "r²SCAN relaxation of carriers that the clean core traps, in the dipole's cell, with a search for lower electronic states, in our DFT code, 2 runs (576 atoms): 29 to 52 s each on one H100.", "HSE06 single point of carriers that the clean core traps, in the dipole's cell, with a search for lower electronic states, in our DFT code (576 atoms): 49 s on one H100.", "dielectric-dependent r²SCAN hybrid single point of the defect in the dipole's cell, with a search for lower electronic states, in our DFT code (576 atoms): 68 s on one H100.", "dielectric-dependent r²SCAN hybrid single point of the host alone in the dipole's cell, with a search for lower electronic states, in our DFT code (576 atoms): 77 s on one H100.", "r²SCAN relaxation of the host alone in the perfect supercell, with a search for lower electronic states, in our DFT code (576 atoms): 24 s on one H100.", "r²SCAN relaxation of the defect in the perfect supercell, with a search for lower electronic states, in our DFT code, 10 runs (576 atoms): 27 to 70 s each on one H100.", "HSE06 single point of the defect in the perfect supercell, with a search for lower electronic states, in our DFT code, 2 runs (576 atoms): 47 to 50 s each on one H100.", "HSE06 single point of the host alone in the perfect supercell, with a search for lower electronic states, in our DFT code (576 atoms): 50 s on one H100.", "dielectric-dependent r²SCAN hybrid single point of the defect in the perfect supercell, with a search for lower electronic states, in our DFT code (576 atoms): 68 s on one H100.", "dielectric-dependent r²SCAN hybrid single point of the host alone in the perfect supercell, with a search for lower electronic states, in our DFT code (576 atoms): 72 s on one H100."]}